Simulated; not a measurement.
{"formula": "AgHgPuO5", "space_group": "C2/c", "property": "relaxed structure and formation energy", "method": {"name": "r²SCAN", "program": "dft", "known_error": "On compounds of Pa to Cm in our tests, with or without rVV10, it missed over 50 measured formation enthalpies by 0.07 to 0.08 eV per atom and 147 volumes by 2.2% on average."}, "notes": ["A learned potential took the relaxation's first steps, and DFT finished it. No distortion of lower symmetry was looked for, except any that an order of spins or orbitals brings, so the crystal may be unstable against one.", "The values with spin–orbit coupling rest on a further run, with no atom moved and the spins started along c. All the others leave it out. With Pa to Cm we haven't tested the coupling's effect on the formation energy against measurement, and it can differ much between functionals and between programs.", "The hull is built from a list of measured and predicted phases of these elements, in the same method. Most of those were relaxed by a learned potential and then loosely by DFT, which in a few left the potential's cell as it was.", "In our tests the cohesive energies of 22 transition metals missed by 0.4 eV per atom on average, and a compound carries its elements' errors in proportion.", "In our tests the cohesive energies of Th to Cm missed by up to 1 eV per atom.", "The density takes Pu's mass number as 244.", "A label such as O1 counts that element's sites, in the structure's order.", "Our list of phases has no other structure of this formula, so none was compared.", "A partly filled 5f shell has several states in r²SCAN, and a calculation can end in one that is up to 0.1 eV per atom above the lowest, with another gap and another ranking of the magnetic orders.", "The moments on plutonium are the spins alone, without the orbital moment, which opposes the spin and is usually as large or larger. The real moments on plutonium, and their order, may be quite different, or they may vanish.", "Plutonium has no stable isotope, so this crystal is radioactive.", "Its gap is called direct or indirect in the zone of the magnetic cell, which is twice as large as the crystal's primitive cell and folds its bands. r²SCAN puts the filled 5f levels of plutonium too high and the empty ones too low, so the real gap may be much wider than r²SCAN's, as it was by 1.5 to 2 eV in our tests of three dioxides.", "With spin–orbit coupling a gap in r²SCAN is usually too narrow, so it needn't be nearer the real one than the gap without.", "r²SCAN can choose the wrong magnetic order, or give one to a crystal that really has none."], "caution": "Some of these results are doubtful; see the notes after them.", "values": {"formation_energy_eV_per_atom": -1.424, "energy_above_hull_meV_per_atom": 62, "cohesive_energy_eV_per_atom": 4.02, "band_gap_eV": 0.81, "gap_is_direct": false, "least_direct_gap_eV": 0.88, "density_g_per_cm3": 7.87, "volume_Å3_per_atom": 16.67, "magnetic_order": "antiferromagnetic", "kind_of_order_is_decided_in_this_method": true, "net_moment_μB_per_formula_unit": 0.0, "formation_energy_with_spin_orbit_eV_per_atom": -1.488, "band_gap_with_spin_orbit_eV": 0.6, "dimensions_of_bonding": 3, "is_polar": false, "nearest_neighbours_Å": {"Pu–O": 1.8, "Hg–O": 2.0, "Ag–O": 2.2}, "neighbours": {"Ag": "6 O (2 at 2.20, 2 at 2.37 and 2 at 2.97 Å) [1 more O at 3.07 Å]", "Hg": "2 O at 2.00 Å (175° apart) [3 more O at 2.92 to 2.94 Å]", "Pu": "6 O (2 at 1.80, 2 at 2.10 and 2 at 2.18 Å, the nearest two 180° apart) [PuO₆ octahedron, uneven bonds, angles 86 to 94°]", "O1": "2 Pu at 2.10 Å (156° apart)", "O2": "1 Pu at 1.80 Å and 2 Ag at 2.37 and 2.97 Å", "O3": "1 Hg at 2.00 Å, 1 Pu at 2.18 Å and 1 Ag at 2.20 Å"}, "shortest_distances_of_other_pairs_Å": {"Ag–Pu": 3.35, "Hg–Pu": 3.62, "Ag–Hg": 3.68, "Ag–Ag": 3.69, "Hg–Hg": 3.94}, "lowest_mixture_of_other_formulas": [{"formula": "PuO2", "space_group": "Fm-3m", "share_of_atoms": 0.375, "formation_energy_eV_per_atom": -3.581, "structure_is_from": "the Materials Project"}, {"formula": "AgO", "space_group": "P2_1/c", "share_of_atoms": 0.25, "formation_energy_eV_per_atom": -0.156, "structure_is_from": "the Materials Project"}, {"formula": "HgO", "space_group": "Pnma", "share_of_atoms": 0.25, "formation_energy_eV_per_atom": -0.403, "structure_is_from": "the Materials Project"}, {"formula": "O2", "space_group": "C2/m", "share_of_atoms": 0.125, "formation_energy_eV_per_atom": -0.028, "structure_is_from": "the Materials Project"}], "energy_above_that_mixture_meV_per_atom": 62}, "structure": {"cell": {"a": 7.241, "b": 10.729, "c": 7.386, "beta": 111.59}, "sites": [["Ag", "4e", 0, -0.0039, 0.25], ["Hg", "4e", 0, 0.4357, 0.25], ["Pu", "4c", 0.25, 0.25, 0], ["O", "4e", 0, 0.7099, 0.25], ["O", "8f", 0.0924, 0.1666, 0.0983], ["O", "8f", 0.1928, 0.4276, 0.113]], "relaxed_in": "r²SCAN", "before_relaxation": {"source": "a calculated one from the Alexandria database", "space_group": "C2/c", "cell": {"a": 7.317, "b": 10.946, "c": 7.627, "beta": 112.87}, "sites": [["Ag", "4e", 0, 0.0033, 0.25], ["Hg", "4e", 0, 0.4279, 0.25], ["Pu", "4c", 0.25, 0.25, 0], ["O", "4e", 0, 0.7117, 0.25], ["O", "8f", 0.0905, 0.162, 0.0908], ["O", "8f", 0.192, 0.4207, 0.1159]]}}, "notes_on_the_results": {"notes": ["Through its 6 O, Ag shares edges with 2 Ag and 2 Pu, and corners with 2 Pu. Through its 6 O, Pu shares edges with 2 Ag, and corners with 2 Ag and 2 Pu (Pu–O–Pu 156°). That count leaves out Hg.", "The formation energy is relative to fcc Ag, solid Hg, distorted δ-Pu (not its usual form, antiferromagnetic in r²SCAN, unlike the real metal) and O₂ molecules.", "Spin–orbit coupling changes the gap by at most a third, and on average narrows the direct gaps by under a third of the least one, so the bands are taken not to be inverted by it. Its band edges weren't searched for again with spin–orbit coupling, so its gap with that may be too wide."]}, "run_times": {"relaxation_and_ground_state": ["The learned potential PET-OMat, first guess at the structure, which DFT may not use (16 atoms): 7 s on 4 vCPUs (AMD EPYC).", "r²SCAN single point, 5 runs (16 atoms): from 18 s (45 k-points, light settings) to 77 s (45 k-points, spin-polarised) on 4 vCPUs (Intel Xeon), summing to 4.2 min.", "r²SCAN single point, 18 runs (spin-polarised): from 17 s (16 atoms, 45 k-points, light settings) to 3.3 min (32 atoms, 80 k-points) on 16 vCPUs (Intel Xeon), summing to 25 min.", "r²SCAN relaxation (16 atoms, 84 k-points, spin-polarised, 11 steps): 4.5 min on 16 vCPUs (Intel Xeon).", "r²SCAN single point with band energies, 4 runs (32 atoms, spin-polarised): from 69 s (24 k-points, bands at 13 k-points) to 3.5 min (80 k-points, bands at 94 k-points) on 16 vCPUs (Intel Xeon), summing to 9.3 min.", "r²SCAN+SOC single point with band energies (32 atoms, 24 k-points, bands at 13 k-points): 13 min on 16 vCPUs (Intel Xeon).", "Together these used 14 vCPU-hours."]}}